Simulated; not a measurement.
{"formula": "Ag2SnF6", "space_group": "P4_2/mnm", "property": "refractive index and optical absorption", "method": {"name": "r²SCAN by independent particles, moved to HSE06's gap, without excitons, local fields, phonons or spin–orbit coupling", "program": "dft", "known_error": "In our tests on 54 crystals with direct gaps over 1.2 eV, it missed the refractive index measured below the gap by 3% on average, while Abbe numbers were about a quarter too high, and absorption near the edge was often only half the measured."}, "notes": ["The onsets share the error of HSE06's gap. In our tests on 80 compounds of Cu or Ag, HSE06 missed the measured gap by 0.35 eV on average, and was usually too narrow.", "The remaining notes are on the crystal's structure and ground state.", "r²SCAN puts Cu's and Ag's filled d levels too high, so such a compound's gap is typically 1 to 2 eV too narrow, and can close."], "caution": "Some of these results are doubtful; see the notes after them.", "values": {"refractive_index_at_long_wavelengths": 1.54, "electronic_permittivity": 2.37, "refractive_index_at_589_nm": 1.56, "birefringence_at_long_wavelengths": 0.008, "birefringence_at_589_nm": 0.006, "abbe_number": 39, "onset_of_direct_absorption_at_1_per_μm_eV": 3.8, "onset_above_band_gap_eV": 0.56, "onset_of_direct_absorption_at_10_per_μm_eV": 5.7, "direct_absorption_at_589_nm_per_μm": 0, "efficiency_of_an_ideal_solar_cell_0.5_μm_thick_by_direct_absorption_percent": 0.5}, "structure": {"cell": {"a": 5.289, "c": 10.532}, "sites": [["Ag", "4e", 0, 0, 0.3382], ["Sn", "2a", 0, 0, 0], ["F", "4f", 0.2639, 0.2639, 0], ["F", "8j", 0.3186, 0.3186, 0.3628]], "relaxed_in": "r²SCAN", "starting_structure": "a calculated one from the Alexandria database"}, "ground_state": {"method": "r²SCAN", "program": "dft", "energy_above_hull_meV_per_atom": 9, "magnetic_order": "none"}, "notes_on_the_results": {"notes": ["Every transition is moved up by 1.51 eV, which makes the least direct gap 3.31 eV, as in HSE06. The band gap in HSE06 is 3.24 eV, and without phonons nothing is absorbed between the two.", "The transition across r²SCAN's least direct gap, at Γ, is forbidden or nearly so: its Kane energy 2|p|²/m is under 0.01 eV. No transition at that point up to 3.0 eV higher has a mean Kane energy of 1 eV.", "Direct absorption that is under 1 per μm, but can still matter in a thick piece, begins at the least direct gap of 3.31 eV.", "The polarisations' onsets lie close together: their spread, from where one reaches 1 per μm to where all do, is 0.07 eV.", "Up to 10 eV, the mean ε₂, smoothed, has peaks of 0.56 at 5.8 eV and 0.87 at 7.8 eV.", "Spin–orbit coupling, which is left out, narrows the least direct gap by 0.08 eV, and may move the onsets by as much.", "The remaining notes are on the crystal's structure and ground state.", "The crystal lies 9 meV per atom above another structure of this formula, one from our own calculations in space group C2/m."]}, "run_times": {"this_property": ["HSE06 single point with band energies (18 atoms, 75 k-points, bands at 6 k-points): 43 s on 16 vCPUs (AMD EPYC).", "r²SCAN single point with independent-particle optics, 2 runs (18 atoms, 64 k-points): 17 s (1 k-point for the optics, 28 empty bands) and 5.3 min (61 empty bands) on 4 vCPUs (AMD EPYC).", "Together these used 34 vCPU-minutes."]}}